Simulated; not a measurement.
{"series": "Guests put into the same voids of amorphous Ni₆₀Nb₄₀, in which only the guest changes", "guest": "V", "host": "amorphous Ni₆₀Nb₄₀", "what": "One extra V atom, put in turn into each cell's roomiest void and the roomiest that lies 4.5 Å or more from that, and the lowest way that was found out of the place in which it comes to rest. That can be the site of a host atom, which it has pushed away. These are single hops, often uphill or with neighbours moving too, and not a path across the film.", "method": "Plane-wave PAW DFT in our DFT code, in neutral cells at the host's own lattice, with a Gaussian smearing of 0.1 eV and no vibrational terms. r²SCAN relaxed the atoms to about 0.025 eV/Å, and ran climbing-image elastic bands to 0.06, at the one k-point (¼, ¼, ¼) and without the program's default test that a top has only one unstable direction. Its energies are single points with a search for lower electronic states, on a shifted 2×2×2 mesh, with a smooth cutoff centred on 510 eV, and are extrapolated to no smearing. PBEsol and RPBE have the same structures, scaled to the host's volume in that functional, with no relaxation or search of their own, so a very low barrier can come out negative. They start from r²SCAN's state, or for a foreign guest from V to Ni afresh, with a moment on it.", "search": "The learned potential PET-MAD-S 1.6 let the guest fall, up to six times, to any lower state that it found within 2 Å or behind a barrier under 0.3 eV. It then pulled it in up to 16 directions until it rested in a well 2 Å or more away, and relaxed up to six of those paths. r²SCAN ran up to four of the lowest. From r²SCAN's start, another learned potential then made bands to up to 32 points around the guest, and r²SCAN ran up to three of the lowest. Where r²SCAN met a lower start, both searches proposed again from there, for up to six rounds in all. r²SCAN's lowest band from the last start that moves the guest 1.8 Å or more is given, with any that ends in a well preferred. In 1 of the voids a like guest's result pointed to a much lower path or site, so its path, or its whole structure with this guest in its place, was tried too, with more rounds from any lower start. ", "definitions": "The solution energy is the cell's with the guest, less the host's and that of an atom of the guest's element. Where the host relaxed to a lower state once the guest was taken out, that state is the reference (host_settled_by_eV). The barrier is the path's top over its start, and the top over the element is the sum of those two. Any settling of the glass along the path counts in its top and end. An element's reference is its crystal, relaxed in each functional: body-centred cubic V. A rate is (kT/h) exp(−barrier/kT), with that prefactor assumed, for a guest that is already at the start. It ignores the hop back, and so is no rate of diffusion. Neighbours lie within 0.45 Å of the sum of the two covalent radii. Charges and volumes are Bader's, and are null where the program warned of unstable basins at or beside the guest, and for Be, whose charges proved erratic. Moments are Hirshfeld's, and in a host that is otherwise no magnet a small one on the cell alone may be an artefact. atoms_near lists those within 3.6 Å of the guest, by their x, y and z from it in Å. band is at the one k-point, and gives each image's distance of the guest from its start in Å, and its energy in eV. Of the other bands, an unfinished one was usually stopped as too high, so its top is no saddle, and one to no well ends under 0.05 eV below its top. band's_warnings are the program's own codes. estimated_change_at_a_relaxed_volume_eV comes from the pressures and the bulk modulus, and isn't included in any value.", "lab_check": "This missed its check. In 16 scored cases in glasses of metals alone, the main method's mean barrier was on average 48% from the measured activation energy of diffusion (Hahn et al., 1987; Dörner and Mehrer, 1991; Sharma et al., 1994; Faupel et al., 2003; Rigoni et al., 2024), and too low in all, where our mark was 20%. So these single hops' barriers and rates shouldn't be taken for those of long-range diffusion. Changes between guests in one glass were off by a mean of 0.18 eV, or 65% of their measured size, and 8 of the 8 over 0.3 eV had the right sign. Ag's mean barrier in CuZr was 32% over a doubtful measurement that we had set aside beforehand. No solution energy was checked.", "known_errors": "Sites differ, so in nitrides and carbides a case's mean solution energy has a standard error of about 0.24 eV (34% of its typical size), and its mean barrier one of 0.23 eV (18%). In other hosts those are 0.16 eV (26%) and 0.18 eV (16%). A missed path leaves a barrier too high, and a missed site leaves a solution energy too high and usually its barrier too low. A settling of the glass that no run exposed counts as binding, and leaves a solution energy too low. The later rounds of the search lowered the first round's top by over 0.1 eV in 161 of 791 voids. In 5% of hops the motion across the top is chiefly the host's, so the barrier of the guest's own step may differ. In 15 cases, a search twice as hard from another seed moved 90 solution energies by a mean of 0.24 eV (31% of their mean size): 22 down and 14 up by over 0.1 eV, and at worst by 2.0. It moved 88 barriers by a mean of 0.29 eV (22% of their mean size): 22 down and 24 up by over 0.1 eV, and at worst by 2.5. It moved those 15 cases' mean barriers by a mean of 0.16 eV (12% of their mean size). Going from the one k-point to the mesh moved 1309 barriers of voids and vacancies by a mean of 0.05 eV (5% of their mean size), and a 3×3×3 mesh then moved 16 voids' barriers by a mean of 0.02 eV (1% of their mean size). VASP's r²SCAN, on the same structures, differed from 23 barriers by a mean of 0.005 eV (0.5% of their mean size). The test of a top's order left 13 voids' barriers unchanged, 12 of them in metallic glasses. Three more, in trial cells of nitrides, gave no comparison, as the repeat found a lower start. No larger cell was tried.", "the_host": {"cells": "3 periodic cells with no surface, chosen from four or five for a low energy and no strong Bragg peak, though so small a cell can be partly ordered or demixed. Learned potentials quenched them from the melt (NEP89, under 1 GPa, at about 1, 2 and 6 K/ps). The learned PET-MAD-S 1.6 annealed each briefly and kept whichever of 580 or more local disturbances, swaps of unlike atoms among them, lowered it, and r²SCAN relaxed it to about zero stress. Such a glass can still settle further, and a deposited film can be more porous, less pure or crystalline.", "atoms_in_a_cell": {"Nb": 40, "Ni": 60}, "in_r²SCAN_without_spin": {"density_g_cm3": 8.9, "one_cell's_rough_bulk_modulus_GPa": 210, "states_at_the_Fermi_level_per_eV_and_atom": 0.9, "mean_Bader_charges_e": {"Nb": 0.94, "Ni": -0.62}}}, "over_the_voids": {"solution_energy_eV": {"count": 6, "mean": {"r²SCAN": 0.36, "PBEsol": 0.42, "RPBE": 0.41}, "r²SCAN's_range": [-0.17, 1.15], "r²SCAN's_standard_error": 0.23, "methods'_agreement_beyond_0.05_eV": {"on_each_member's_sign": {"agree": 3, "disagree": 0, "too_close_to_tell": 3}, "on_each_pair's_order": {"agree": 13, "disagree": 0, "too_close_to_tell": 2}}}, "barrier_eV": {"count": 6, "mean": {"r²SCAN": 1.4, "PBEsol": 1.4, "RPBE": 1.31}, "r²SCAN's_range": [1.11, 1.71], "r²SCAN's_standard_error": 0.11, "methods'_agreement_beyond_0.05_eV": {"on_each_member's_sign": {"agree": 6, "disagree": 0}, "on_each_pair's_order": {"agree": 13, "disagree": 1, "too_close_to_tell": 1}}}, "top_over_the_element_eV": {"count": 6, "mean": {"r²SCAN": 1.76, "PBEsol": 1.82, "RPBE": 1.72}, "r²SCAN's_range": [2.25], "r²SCAN's_standard_error": 0.13, "methods'_agreement_beyond_0.05_eV": {"on_each_member's_sign": {"agree": 6, "disagree": 0}, "on_each_pair's_order": {"agree": 10, "disagree": 1, "too_close_to_tell": 4}}}}, "voids": [{"cell": 1, "took_the_site_of_a_host_atom": "Nb", "solution_energy_eV": {"r²SCAN": 0.5, "PBEsol": 0.55, "RPBE": 0.5}, "barrier_eV": {"r²SCAN": 1.33, "PBEsol": 1.31, "RPBE": 1.22}, "top_over_the_element_eV": {"r²SCAN": 1.84, "PBEsol": 1.86, "RPBE": 1.72}, "end_over_start_eV": {"r²SCAN": 0.96, "PBEsol": 1.06, "RPBE": 0.93}, "log10_of_the_hop's_rate_per_s": {"100 °C": {"r²SCAN": -5.1, "PBEsol": -4.8, "RPBE": -3.6, "spread": 1.5}, "400 °C": {"r²SCAN": 3.2, "PBEsol": 3.4, "RPBE": 4.0, "spread": 0.8}}, "in_r²SCAN": {"start's_distance_from_the_void_Å": 2.1, "at_the_start": {"neighbours": {"Nb": {"count": 7, "shortest_Å": 2.52, "mean_Å": 2.87}, "Ni": {"count": 5, "shortest_Å": 2.33, "mean_Å": 2.59}}, "charge_e": 0.58, "volume_Å³": 11.7, "moment_μB": 0.9, "cell's_moment_μB": 0.7, "moment's_size_in_each_method_μB": {"r²SCAN": 0.9, "PBEsol": 0.0, "RPBE": 0.0}, "atoms_near": "Ni -1.87 1.07 0.91; Ni 2.16 -0.93 -0.74; Nb 0.64 0.52 -2.38; Ni 2.16 1.06 0.81; Nb -2.25 -1.10 -0.79; Ni 0.37 1.02 2.47; Nb 1.50 -1.21 1.89; Nb -1.60 -1.17 2.02; Ni -1.35 2.36 -1.11; Nb -0.17 -3.04 0.23; Nb 0.26 2.94 0.88; Nb 0.19 -2.17 -2.47; Ni 2.55 1.70 -1.37"}, "host_atoms_displaced_over_1_Å_at_the_start": {"Nb": 1, "Ni": 1}, "rise_in_the_cell's_pressure_on_insertion_GPa": 2.22, "estimated_change_at_a_relaxed_volume_eV": {"solution_energy": -0.1, "barrier": -0.03}, "at_the_top": {"neighbours": {"Nb": {"count": 7, "shortest_Å": 2.49, "mean_Å": 2.95}, "Ni": {"count": 5, "shortest_Å": 2.34, "mean_Å": 2.49}}, "charge_e": 0.68, "volume_Å³": 11.4, "moment_μB": 0.8, "cell's_moment_μB": 0.2, "moment's_size_in_each_method_μB": {"r²SCAN": 0.8, "PBEsol": 0.0, "RPBE": 0.0}}, "moving_most_across_the_top": "the guest", "at_the_end": {"neighbours": {"Nb": {"count": 7, "shortest_Å": 2.59, "mean_Å": 2.87}, "Ni": {"count": 6, "shortest_Å": 2.38, "mean_Å": 2.68}}, "charge_e": 0.61, "volume_Å³": 11.5, "moment_μB": 1.4, "cell's_moment_μB": 2.4, "moment's_size_in_each_method_μB": {"r²SCAN": 1.4, "PBEsol": 0.0, "RPBE": 0.7}}, "jump_Å": 2.36, "neighbours_left_behind": 5, "other_atoms_that_moved_over_1_Å": ["Ni 2.3", "Ni 2.2", "Ni 1.5", "Nb 1.3"], "band": [[0.0, 0.0], [0.3, 0.03], [0.6, 0.01], [0.7, 0.2], [0.8, 0.45], [0.7, 0.9], [0.8, 1.11], [1.3, 1.21], [1.6, 1.36], [2.1, 1.15], [2.4, 0.98]], "band's_warnings": ["neb_end_point"], "other_bands'_tops_eV": ["1.44 (to no well)", "1.64 (unfinished)", "1.69 (unfinished)", "1.70 (unfinished)", "1.97 (unfinished)"], "moved_with_spin": true, "rise_in_the_cell's_pressure_from_start_to_top_GPa": 0.35}}, {"cell": 1, "solution_energy_eV": {"r²SCAN": -0.13, "PBEsol": -0.07, "RPBE": 0.01}, "barrier_eV": {"r²SCAN": 1.63, "PBEsol": 1.54, "RPBE": 1.42}, "top_over_the_element_eV": {"r²SCAN": 1.5, "PBEsol": 1.47, "RPBE": 1.43}, "end_over_start_eV": {"r²SCAN": 1.34, "PBEsol": 1.22, "RPBE": 1.1}, "log10_of_the_hop's_rate_per_s": {"100 °C": {"r²SCAN": -9.1, "PBEsol": -7.9, "RPBE": -6.3, "spread": 2.8}, "400 °C": {"r²SCAN": 1.0, "PBEsol": 1.6, "RPBE": 2.5, "spread": 1.5}}, "in_r²SCAN": {"start's_distance_from_the_void_Å": 0.6, "at_the_start": {"neighbours": {"Nb": {"count": 6, "shortest_Å": 2.65, "mean_Å": 3.01}, "Ni": {"count": 6, "shortest_Å": 2.21, "mean_Å": 2.32}}, "charge_e": 0.84, "volume_Å³": 9.9, "moment_μB": 0.3, "cell's_moment_μB": 0.7, "moment's_size_in_each_method_μB": {"r²SCAN": 0.3, "PBEsol": 0.0, "RPBE": 0.0}}, "host_atoms_displaced_over_1_Å_at_the_start": {}, "rise_in_the_cell's_pressure_on_insertion_GPa": 2.0, "estimated_change_at_a_relaxed_volume_eV": {"solution_energy": -0.08, "barrier": -0.02}, "at_the_top": {"neighbours": {"Nb": {"count": 5, "shortest_Å": 2.36, "mean_Å": 2.93}, "Ni": {"count": 9, "shortest_Å": 2.17, "mean_Å": 2.76}}, "charge_e": 0.8, "volume_Å³": 10.8, "moment_μB": 0.0, "atoms_near": "Ni 1.19 1.76 -0.48; Ni -2.11 0.59 -0.29; Ni -0.54 -2.01 -0.95; Nb 1.31 -1.42 1.36; Ni 2.88 0.16 -0.12; Nb -0.68 2.41 1.50; Ni 1.88 1.16 1.91; Ni 1.16 0.37 -2.68; Nb -2.27 -1.78 1.03; Ni -2.11 0.20 2.25; Ni -1.23 -0.14 -2.88; Nb 2.08 -1.74 -1.59; Nb -0.60 2.21 -2.18; Ni 0.08 0.40 3.15"}, "moving_most_across_the_top": "the guest", "at_the_end": {"neighbours": {"Nb": {"count": 5, "shortest_Å": 2.25, "mean_Å": 2.88}, "Ni": {"count": 8, "shortest_Å": 2.25, "mean_Å": 2.61}}, "charge_e": 0.77, "volume_Å³": 10.3, "moment_μB": 0.0}, "jump_Å": 2.36, "neighbours_left_behind": 6, "other_atoms_that_moved_over_1_Å": ["Nb 1.0"], "band": [[0.0, 0.0], [0.1, 0.06], [0.4, 0.4], [0.7, 0.85], [1.1, 1.35], [1.6, 1.57], [2.0, 1.48], [2.2, 1.33], [2.4, 1.23]], "other_bands'_tops_eV": ["1.57", "1.58", "1.96 (unfinished)", "1.97 (unfinished)"], "proposed_paths_that_gave_no_band": 1, "moved_with_spin": true, "rise_in_the_cell's_pressure_from_start_to_top_GPa": 0.23}}, {"cell": 2, "took_the_site_of_a_host_atom": "Nb", "solution_energy_eV": {"r²SCAN": 1.15, "PBEsol": 1.22, "RPBE": 1.09}, "barrier_eV": {"r²SCAN": 1.11, "PBEsol": 1.07, "RPBE": 1.08}, "top_over_the_element_eV": {"r²SCAN": 2.25, "PBEsol": 2.29, "RPBE": 2.17}, "end_over_start_eV": {"r²SCAN": -0.27, "PBEsol": -0.38, "RPBE": -0.28}, "log10_of_the_hop's_rate_per_s": {"100 °C": {"r²SCAN": -2.0, "PBEsol": -1.6, "RPBE": -1.7, "spread": 0.4}, "400 °C": {"r²SCAN": 4.9, "PBEsol": 5.1, "RPBE": 5.0, "spread": 0.2}}, "in_r²SCAN": {"start's_distance_from_the_void_Å": 1.5, "at_the_start": {"neighbours": {"Nb": {"count": 6, "shortest_Å": 2.57, "mean_Å": 2.71}, "Ni": {"count": 6, "shortest_Å": 2.45, "mean_Å": 2.67}}, "charge_e": 0.51, "volume_Å³": 11.6, "moment_μB": 1.4, "cell's_moment_μB": 4.6, "moment's_size_in_each_method_μB": {"r²SCAN": 1.4, "PBEsol": 0.0, "RPBE": 0.6}, "atoms_near": "Ni -1.77 -0.68 -1.56; Ni -2.01 -1.31 0.79; Nb 2.06 0.54 1.44; Ni 2.31 -0.27 -1.14; Nb 0.16 -2.55 -0.64; Nb -2.17 1.52 -0.01; Nb 1.07 2.31 -0.96; Ni -0.03 2.36 1.40; Ni -1.39 0.53 2.39; Nb -0.06 -1.54 2.39; Nb 0.36 -0.12 -2.83; Ni 2.14 -1.78 0.82; Ni -1.29 1.63 -2.51"}, "host_atoms_displaced_over_1_Å_at_the_start": {"Nb": 1, "Ni": 1}, "rise_in_the_cell's_pressure_on_insertion_GPa": 2.28, "estimated_change_at_a_relaxed_volume_eV": {"solution_energy": -0.11, "barrier": -0.04}, "at_the_top": {"neighbours": {"Nb": {"count": 6, "shortest_Å": 2.39, "mean_Å": 2.9}, "Ni": {"count": 6, "shortest_Å": 2.24, "mean_Å": 2.59}}, "charge_e": 0.64, "volume_Å³": 11.4, "moment_μB": 0.8, "cell's_moment_μB": 1.3, "moment's_size_in_each_method_μB": {"r²SCAN": 0.8, "PBEsol": 0.0, "RPBE": 0.0}}, "moving_most_across_the_top": "the guest", "at_the_end": {"neighbours": {"Nb": {"count": 5, "shortest_Å": 2.31, "mean_Å": 2.81}, "Ni": {"count": 8, "shortest_Å": 2.41, "mean_Å": 2.64}}, "charge_e": 0.68, "volume_Å³": 10.5, "moment_μB": 0.0}, "jump_Å": 2.87, "neighbours_left_behind": 6, "other_atoms_that_moved_over_1_Å": ["Nb 1.8", "Ni 1.6", "Nb 1.5", "Ni 1.2"], "band": [[0.0, 0.0], [0.1, 0.29], [0.4, 0.57], [0.8, 0.95], [1.4, 1.01], [2.3, 0.34], [2.9, -0.33]], "other_bands'_tops_eV": ["1.01", "1.07", "1.68", "1.68 (unfinished)", "1.92 (unfinished)"], "moved_with_spin": true, "rise_in_the_cell's_pressure_from_start_to_top_GPa": 0.43}}, {"cell": 2, "solution_energy_eV": {"r²SCAN": 0.87, "PBEsol": 0.94, "RPBE": 0.87}, "barrier_eV": {"r²SCAN": 1.11, "PBEsol": 0.95, "RPBE": 0.88}, "top_over_the_element_eV": {"r²SCAN": 1.98, "PBEsol": 1.88, "RPBE": 1.75}, "end_over_start_eV": {"r²SCAN": 1.04, "PBEsol": 0.89, "RPBE": 0.83}, "log10_of_the_hop's_rate_per_s": {"100 °C": {"r²SCAN": -2.1, "PBEsol": 0.1, "RPBE": 1.1, "spread": 3.2}, "400 °C": {"r²SCAN": 4.8, "PBEsol": 6.1, "RPBE": 6.6, "spread": 1.8}}, "in_r²SCAN": {"start's_distance_from_the_void_Å": 4.9, "at_the_start": {"neighbours": {"Nb": {"count": 8, "shortest_Å": 2.67, "mean_Å": 3.0}, "Ni": {"count": 5, "shortest_Å": 2.26, "mean_Å": 2.49}}, "charge_e": 0.74, "volume_Å³": 11.0, "moment_μB": 0.8, "cell's_moment_μB": 1.2, "moment's_size_in_each_method_μB": {"r²SCAN": 0.8, "PBEsol": 0.0, "RPBE": 0.4}}, "host_atoms_displaced_over_1_Å_at_the_start": {"Ni": 2}, "rise_in_the_cell's_pressure_on_insertion_GPa": 2.27, "estimated_change_at_a_relaxed_volume_eV": {"solution_energy": -0.1, "barrier": 0.0}, "at_the_top": {"neighbours": {"Nb": {"count": 6, "shortest_Å": 2.33, "mean_Å": 2.75}, "Ni": {"count": 4, "shortest_Å": 2.22, "mean_Å": 2.45}}, "charge_e": 0.38, "volume_Å³": 11.5, "moment_μB": 0.0, "atoms_near": "Ni 2.15 -0.05 0.54; Nb 0.15 -2.31 -0.28; Nb -1.38 1.91 0.28; Ni -2.22 -0.72 0.71; Ni 0.59 -0.76 -2.35; Ni -0.19 0.64 2.52; Nb -2.07 -0.17 -1.90; Nb 0.67 1.94 -1.96; Nb 1.20 2.32 1.26; Nb -0.63 -1.92 2.54; Ni 1.71 -1.20 2.63; Ni 2.87 -0.68 -1.65"}, "moving_most_across_the_top": "the guest", "at_the_end": {"neighbours": {"Nb": {"count": 6, "shortest_Å": 2.33, "mean_Å": 2.74}, "Ni": {"count": 5, "shortest_Å": 2.22, "mean_Å": 2.54}}, "charge_e": 0.43, "volume_Å³": 11.2, "moment_μB": 0.0}, "jump_Å": 2.39, "neighbours_left_behind": 7, "other_atoms_that_moved_over_1_Å": ["Ni 1.7", "Ni 1.3"], "band": [[0.0, 0.0], [0.4, 0.29], [0.9, 0.45], [1.1, 0.59], [1.5, 0.75], [1.7, 0.9], [1.5, 0.92], [1.5, 0.83], [1.6, 0.88], [2.1, 1.13], [2.4, 1.03]], "other_bands'_tops_eV": ["1.17", "1.18", "1.28", "1.74 (unfinished)", "1.96 (unfinished)"], "moved_with_spin": true, "rise_in_the_cell's_pressure_from_start_to_top_GPa": 0.0}}, {"cell": 3, "took_the_site_of_a_host_atom": "Ni", "solution_energy_eV": {"PBEsol": -0.01, "RPBE": 0.04}, "barrier_eV": {"PBEsol": 1.61, "RPBE": 1.43}, "top_over_the_element_eV": {"PBEsol": 1.6, "RPBE": 1.47}, "end_over_start_eV": {"PBEsol": 0.36, "RPBE": 0.33}, "log10_of_the_hop's_rate_per_s": {"100 °C": {"r²SCAN": -7.5, "PBEsol": -8.8, "RPBE": -6.5, "spread": 2.3}, "400 °C": {"r²SCAN": 1.8, "PBEsol": 1.1, "RPBE": 2.4, "spread": 1.3}}, "in_r²SCAN": {"start's_distance_from_the_void_Å": 2.2, "at_the_start": {"neighbours": {"Nb": {"count": 5, "shortest_Å": 2.51, "mean_Å": 2.97}, "Ni": {"count": 8, "shortest_Å": 2.31, "mean_Å": 2.55}}, "charge_e": 0.77, "volume_Å³": 10.5, "moment_μB": 0.0, "atoms_near": "Ni 1.35 1.23 1.41; Ni -0.90 0.97 -1.95; Ni -2.22 0.78 0.19; Ni -1.40 -1.13 1.55; Ni 1.19 2.02 -0.89; Nb 2.22 -0.90 -0.77; Nb -1.83 -1.64 -1.09; Ni 0.33 -2.65 0.59; Ni -1.02 1.32 2.23; Nb 1.16 -1.07 2.40; Ni 0.53 -2.32 -1.79; Nb -0.83 3.18 0.18; Nb 1.41 0.98 -3.04"}, "host_atoms_displaced_over_1_Å_at_the_start": {"Ni": 1}, "rise_in_the_cell's_pressure_on_insertion_GPa": 2.0, "estimated_change_at_a_relaxed_volume_eV": {"solution_energy": -0.08, "barrier": -0.06}, "at_the_top": {"neighbours": {"Nb": {"count": 7, "shortest_Å": 2.61, "mean_Å": 3.16}, "Ni": {"count": 7, "shortest_Å": 2.31, "mean_Å": 2.64}}, "charge_e": 0.89, "volume_Å³": 11.7, "moment_μB": 1.4, "cell's_moment_μB": 1.8, "moment's_size_in_each_method_μB": {"r²SCAN": 1.4, "PBEsol": 0.0, "RPBE": 0.8}}, "moving_most_across_the_top": "the guest", "at_the_end": {"neighbours": {"Nb": {"count": 5, "shortest_Å": 2.57, "mean_Å": 2.83}, "Ni": {"count": 8, "shortest_Å": 2.43, "mean_Å": 2.56}}, "charge_e": 0.78, "volume_Å³": 10.6, "moment_μB": 1.2, "cell's_moment_μB": 1.4, "moment's_size_in_each_method_μB": {"r²SCAN": 1.2, "PBEsol": 0.0, "RPBE": 0.5}}, "jump_Å": 2.74, "neighbours_left_behind": 7, "other_atoms_that_moved_over_1_Å": ["Ni 2.4", "Ni 1.9", "Ni 1.8"], "band": [[0.0, 0.0], [0.4, 0.26], [1.1, 0.43], [1.3, 0.55], [1.4, 1.07], [1.5, 1.42], [1.7, 1.47], [2.2, 1.09], [2.7, 0.85], [2.9, 0.73], [2.7, 0.39]], "other_bands'_tops_eV": ["1.69 (unfinished)", "2.12 (unfinished)", "2.38 (unfinished)"], "proposed_paths_that_gave_no_band": 1, "moved_with_spin": true, "rise_in_the_cell's_pressure_from_start_to_top_GPa": 0.66}}, {"cell": 3, "took_the_site_of_a_host_atom": "Ni", "solution_energy_eV": {"r²SCAN": -0.17, "PBEsol": -0.11, "RPBE": -0.04}, "barrier_eV": {"r²SCAN": 1.71, "PBEsol": 1.93, "RPBE": 1.81}, "top_over_the_element_eV": {"r²SCAN": 1.54, "PBEsol": 1.82, "RPBE": 1.77}, "end_over_start_eV": {"r²SCAN": 1.17, "PBEsol": 1.32, "RPBE": 1.21}, "log10_of_the_hop's_rate_per_s": {"100 °C": {"r²SCAN": -10.2, "PBEsol": -13.2, "RPBE": -11.5, "spread": 3.0}, "400 °C": {"r²SCAN": 0.4, "PBEsol": -1.3, "RPBE": -0.4, "spread": 1.7}}, "in_r²SCAN": {"start's_distance_from_the_void_Å": 2.0, "at_the_start": {"neighbours": {"Nb": {"count": 6, "shortest_Å": 2.59, "mean_Å": 2.89}, "Ni": {"count": 7, "shortest_Å": 2.4, "mean_Å": 2.67}}, "charge_e": 0.69, "volume_Å³": 11.5, "moment_μB": 1.0, "cell's_moment_μB": 0.7, "moment's_size_in_each_method_μB": {"r²SCAN": 1.0, "PBEsol": 0.0, "RPBE": 0.0}, "atoms_near": "Ni 0.92 -1.63 1.50; Ni -1.31 -0.02 2.09; Ni -0.31 2.51 -0.04; Nb 2.51 -0.55 -0.33; Ni -0.55 1.38 -2.17; Ni 0.53 -2.50 -0.75; Nb -2.40 1.20 -0.04; Nb -1.83 -1.33 -1.47; Ni -1.36 -2.25 1.10; Nb 0.77 -0.80 -2.81; Nb 1.81 2.05 -1.27; Ni 0.76 0.35 3.04; Nb 1.49 2.39 1.77; Ni -3.31 -0.89 0.88"}, "host_atoms_displaced_over_1_Å_at_the_start": {"Ni": 2}, "rise_in_the_cell's_pressure_on_insertion_GPa": 1.97, "estimated_change_at_a_relaxed_volume_eV": {"solution_energy": -0.08, "barrier": -0.08}, "at_the_top": {"neighbours": {"Nb": {"count": 8, "shortest_Å": 2.69, "mean_Å": 3.18}, "Ni": {"count": 6, "shortest_Å": 2.31, "mean_Å": 2.64}}, "charge_e": 0.85, "volume_Å³": 11.9, "moment_μB": 1.5, "cell's_moment_μB": 2.1, "moment's_size_in_each_method_μB": {"r²SCAN": 1.5, "PBEsol": 0.0, "RPBE": 1.1}, "atoms_near": "Ni -1.91 -0.35 1.26; Ni 0.61 -2.25 0.23; Ni -0.77 2.13 -1.08; Ni 1.24 0.56 2.30; Nb 1.06 2.36 0.73; Nb 1.87 -1.10 -1.75; Ni 2.86 0.59 0.10; Nb -2.81 0.74 -0.98; Ni -1.76 -2.53 0.19; Nb 1.37 1.69 -2.26; Nb 2.47 -1.42 1.66; Ni -1.95 2.45 1.06; Nb -0.49 -2.13 2.60; Ni -1.00 0.96 -3.13; Nb -2.10 -1.68 -2.25; Nb -0.87 1.58 3.07"}, "moving_most_across_the_top": "the guest", "at_the_end": {"neighbours": {"Nb": {"count": 6, "shortest_Å": 2.59, "mean_Å": 2.8}, "Ni": {"count": 6, "shortest_Å": 2.23, "mean_Å": 2.64}}, "charge_e": 0.6, "volume_Å³": 11.4, "moment_μB": 1.2, "cell's_moment_μB": 1.8, "moment's_size_in_each_method_μB": {"r²SCAN": 1.2, "PBEsol": 0.0, "RPBE": 0.3}}, "jump_Å": 2.74, "neighbours_left_behind": 7, "other_atoms_that_moved_over_1_Å": ["Ni 2.2", "Ni 1.6", "Ni 1.2", "Ni 1.1"], "band": [[0.0, 0.0], [0.0, 0.23], [0.0, 0.56], [0.2, 1.06], [0.7, 1.61], [1.2, 1.75], [1.6, 1.74], [1.9, 1.6], [2.2, 1.39], [2.6, 1.21], [2.7, 1.17]], "other_bands'_tops_eV": ["2.15", "2.20", "2.20 (unfinished)", "2.60 (unfinished)", "2.64 (unfinished)"], "moved_with_spin": true, "rise_in_the_cell's_pressure_from_start_to_top_GPa": 0.84}}], "run_times": ["a search for paths on the learned potential PET-MAD-S 1.6 (101 atoms): 2,739 s on 16 vCPUs (Intel Xeon).", "r²SCAN relaxations and elastic bands in our DFT code, for a guest in a void, 16 runs (101 atoms): 91 to 370 s each on one H100.", "searches for saddles and their ends with a learned potential, and not DFT, 7 runs (101 atoms): 42 to 109 s each on one shared H100.", "a search for paths on the learned potential PET-MAD-S 1.6, 2 runs (101 atoms): 1,668 to 2,290 s each on 4 vCPUs (AMD EPYC).", "searches for lower electronic states, and single points in r²SCAN, PBEsol and RPBE, in our DFT code, 6 runs (101 atoms): 98 to 137 s each on one H100.", "r²SCAN relaxation of an element's crystal in our DFT code (1 atoms): 10 s on 8 vCPUs (AMD EPYC).", "PBEsol relaxation of an element's crystal in our DFT code (1 atoms): 8 s on 8 vCPUs (AMD EPYC).", "RPBE relaxation of an element's crystal in our DFT code (1 atoms): 8 s on 8 vCPUs (AMD EPYC).", "searches for lower electronic states, and single points in r²SCAN, PBEsol and RPBE, in our DFT code, 3 runs (100 atoms): 40 to 52 s each on one H200."]}